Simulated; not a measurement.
{"formula": "TiCrRhZn", "space_group": "F-43m", "property": "Bader charges", "method": {"name": "r²SCAN, with Bader's analysis of the density", "program": "our DFT code", "known_error": "In our tests on over 100 crystals, our DFT code's and VASP's mean charges of an element differed by 0.01 e in the median, and by about 0.3 e at most, in perchlorates, where our DFT code's match a calculation with all the electrons."}, "notes": ["A Bader charge is not an oxidation state: in a salt it's usually smaller, and in an alloy it also counts how the atoms share the space.", "Our own script averages the atoms' charges, and gives any maximum of the density on a bond between two like atoms of a non-metal or metalloid to those atoms.", "Electrons between the atoms, as in an electride, count as an atom's unless the density has a maximum there.", "The remaining notes are on the crystal's structure and ground state.", "r²SCAN puts the magnetic metals Cr, Fe and Co too low in energy beside many of their compounds, so one that has been made can seem unstable, most of all where that element is among its competing phases.", "r²SCAN can give a metal moments that are too large, or that the real one lacks, and can choose the wrong order."], "structure": {"cell": {"a": 6.083}, "sites": [["Ti", "4a", 0, 0, 0], ["Cr", "4c", 0.25, 0.25, 0.25], ["Rh", "4d", 0.75, 0.75, 0.75], ["Zn", "4b", 0.5, 0.5, 0.5]], "relaxed_in": "r²SCAN", "starting_structure": "a calculated one from the Open Quantum Materials Database"}, "values": {"mean_charges_e": {"Ti": 1.3, "Cr": 0.35, "Rh": -1.51, "Zn": -0.14}, "mean_basin_volumes_Å3": {"Ti": 10.0, "Cr": 12.8, "Rh": 20.3, "Zn": 13.1}}, "ground_state": {"method": "r²SCAN", "program": "our DFT code", "energy_above_hull_meV_per_atom": 37, "magnetic_order": "ferromagnetic"}, "run_times": {"this_property": ["Our DFT code, r²SCAN single point with Bader charges (4 atoms, 16×16×16 k-mesh, spin-polarised): 64 s on 4 vCPUs (Intel Xeon)."]}}